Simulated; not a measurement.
{"formula": "Cu2TiF8", "space_group": "C2/m", "property": "relaxed structure and formation energy", "method": {"name": "r²SCAN", "program": "dft", "known_error": "On oxides and halides in our tests, it missed measured formation enthalpies by 0.07 eV per atom and volumes by 1% on average. Its competing phases and elements may have used any of our builds. Put on one zero, their energies agreed within 0.13 meV per atom in nine of ten, but about one magnetic run in fifty ended in another state."}, "notes": ["A learned potential took the relaxation's first steps, and DFT finished it. No distortion of lower symmetry was looked for, except any that an order of spins or orbitals brings, so the crystal may be unstable against one.", "The hull is built from a list of measured and predicted phases of these elements, in the same method. Most of those were relaxed by a learned potential and then loosely by DFT, which in a few left the potential's cell as it was.", "In our tests the cohesive energies of 22 transition metals missed by 0.4 eV per atom on average, and a compound carries its elements' errors in proportion.", "A label such as F1 counts that element's sites, in the structure's order.", "The formation energy is relative to fcc Cu, ω-Ti (lower in r²SCAN than its usual form) and F₂ molecules.", "Our list of phases has no other structure of this formula, so none was compared.", "Its gap is called direct or indirect in the zone of the magnetic cell, which is twice as large as the crystal's primitive cell and folds its bands.", "r²SCAN can choose the wrong magnetic order, or give one to a crystal that really has none."], "caution": "Some of these results are doubtful; see the notes after them.", "structure": {"cell": {"a": 8.705, "b": 6.669, "c": 4.485, "beta": 92.47}, "sites": [["Cu", "4i", 0.3816, 0, 0.7402], ["Ti", "2a", 0, 0, 0], ["F", "4i", 0.165, 0, 0.7388], ["F", "4i", 0.406, 0, 0.2535], ["F", "8j", 0.1047, 0.1985, 0.221]], "relaxed_in": "r²SCAN", "before_relaxation": {"source": "a calculated one from the Alexandria database", "space_group": "C2/m", "cell": {"a": 8.898, "b": 6.756, "c": 4.549, "beta": 91.47}, "sites": [["Cu", "4i", 0.3818, 0, 0.7458], ["Ti", "2a", 0, 0, 0], ["F", "4i", 0.1664, 0, 0.7417], ["F", "4i", 0.4067, 0, 0.2565], ["F", "8j", 0.1018, 0.1979, 0.2203]]}}, "values": {"formation_energy_eV_per_atom": -2.616, "energy_above_hull_meV_per_atom": 47, "cohesive_energy_eV_per_atom": 4.39, "band_gap_eV": 1.02, "gap_is_direct": false, "least_direct_gap_eV": 1.21, "density_g_per_cm3": 4.17, "volume_Å3_per_atom": 11.82, "magnetic_order": "antiferromagnetic", "kind_of_order_is_decided_in_this_method": true, "net_moment_μB_per_formula_unit": 0.0, "dimensions_of_bonding": 3, "is_polar": false, "nearest_neighbours_Å": {"Cu–F": 1.85, "Ti–F": 1.87}, "neighbours": {"Cu": "6 F at 1.85 to 2.30 Å [CuF₆ octahedron, uneven bonds, angles 83 to 98°]", "Ti": "6 F (4 at 1.87 and 2 at 1.89 Å) [TiF₆ octahedron]", "F1": "1 Cu at 1.89 Å and 1 Ti at 1.89 Å (Cu–F–Ti 142°)", "F2": "3 Cu (1 at 1.85, 1 at 2.20 and 1 at 2.30 Å)", "F3": "1 Ti at 1.87 Å and 1 Cu at 2.02 Å (Ti–F–Cu 141°)"}, "shortest_distances_of_other_pairs_Å": {"Cu–Cu": 3.04, "Cu–Ti": 3.57}, "lowest_mixture_of_other_formulas": [{"formula": "CuTiF6", "space_group": "P-1", "share_of_atoms": 0.727, "formation_energy_eV_per_atom": -2.975, "structure_is_from": "the Materials Project"}, {"formula": "CuF2", "space_group": "P2_1/c", "share_of_atoms": 0.273, "formation_energy_eV_per_atom": -1.833, "structure_is_from": "the Materials Project"}], "energy_above_that_mixture_meV_per_atom": 47}, "notes_on_the_results": {"notes": ["Through its 6 F, Cu shares edges with 2 Cu, and corners with 2 Cu (Cu–F–Cu 169°) and 3 Ti. Through its 6 F, Ti shares corners with 6 Cu.", "Without a U, the gap in r²SCAN of a compound with moments on an open d shell can be several times too narrow."]}, "run_times": {"relaxation_and_ground_state": ["The learned potential PET-MAD, first guess at the structure, which DFT may not use (11 atoms): 22 s on 4 vCPUs (AMD EPYC).", "r²SCAN single point, 7 runs (11 atoms): from 11 s (147 k-points, light settings) to 22 s (147 k-points, spin-polarised, light settings) on 4 vCPUs (AMD EPYC), summing to 1.9 min.", "r²SCAN single point, 15 runs (spin-polarised): from 9 s (22 atoms, 90 k-points, light settings) to 27 s (22 atoms, 180 k-points) on 16 vCPUs (AMD EPYC), summing to 3.6 min.", "r²SCAN relaxation (11 atoms, 147 k-points, spin-polarised, 6 steps): 13 s on 16 vCPUs (AMD EPYC).", "r²SCAN single point with band energies, 2 runs (22 atoms, 180 k-points, spin-polarised): 42 s (bands at 52 k-points) and 80 s (bands at 156 k-points) on 16 vCPUs (AMD EPYC).", "Together these used 1.7 vCPU-hours."]}}